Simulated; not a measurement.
{"formula": "Ti6NiZn5", "space_group": "Immm", "property": "plasma frequency and Fermi velocity", "method": {"name": "r²SCAN", "program": "The DFT code and BoltzTraP2 26.3.1", "known_error": "In our tests on 28 metals, its plasma frequencies missed the measured ones by 13% in the median and were mostly too high, most of all in the magnets Fe and FeSn, at 1.7 and 2.6 times the measured."}, "notes": ["BoltzTraP2 interpolated the bands from 3596 irreducible k-points. The sums over the Fermi surface are at 300 K, without spin–orbit coupling, averaged over magnetic domains. The plasma frequency is Drude's, unscreened. All electrons are taken to have one mean free path λ, which isn't calculated. Correlations that make electrons heavier are left out.", "These are the figures of the magnetic order that is given, and can change much with that order.", "The remaining notes are on the crystal's structure and ground state.", "r²SCAN can give a metal moments that are too large, or that the real one lacks, and can choose the wrong order."], "caution": "The crystal's structure or ground state is in some doubt; see the notes after the results.", "values": {"plasma_frequency_eV": 1.55, "rms_fermi_velocity_1e5_m_per_s": 1.58, "resistivity_times_mean_free_path_1e-16_ohm_m2": 36.5, "lowest_plasma_frequency_eV": 1.38, "highest_plasma_frequency_eV": 1.7, "resistivity_times_mean_free_path_along_best_axis_1e-16_ohm_m2": 31.7, "resistivity_times_mean_free_path_along_worst_axis_1e-16_ohm_m2": 45.9}, "structure": {"cell": {"a": 4.449, "b": 6.124, "c": 13.279}, "sites": [["Ti", "4g", 0, 0.2363, 0], ["Ti", "8l", 0, 0.2578, 0.3389], ["Ni", "2b", 0, 0.5, 0.5], ["Zn", "2c", 0.5, 0.5, 0], ["Zn", "4i", 0, 0, 0.1743], ["Zn", "4j", 0.5, 0, 0.3324]], "relaxed_in": "r²SCAN", "starting_structure": "a calculated one from the Alexandria database"}, "ground_state": {"method": "r²SCAN", "program": "dft", "energy_above_hull_meV_per_atom": 45, "magnetic_order": "antiferromagnetic"}, "notes_on_the_results": {"notes": ["The plasma frequency is 1.70 eV along a, 1.55 along c and 1.38 along b, with a root mean square of 1.55. On their own k-mesh, these sums have 0.55 states per eV and atom at the Fermi level.", "The resistivity times λ is 31.7 × 10⁻¹⁶ Ω m² along a, 34.5 along c and 45.9 along b, with a harmonic mean of 36.5.", "The remaining notes are on the crystal's structure and ground state.", "In its magnetic order, a distortion strains the crystal by up to 0.3% and shifts atoms by up to 0.03 Å, which is averaged out in the structure that is given."]}, "run_times": {"this_property": ["r²SCAN single point with band energies, 18 runs (24 atoms, 288 k-points, spin-polarised): from 74 s (bands at 85 k-points) to 2.9 min (bands at 450 k-points) on 16 vCPUs (AMD EPYC), summing to 43 min.", "BoltzTraP2, band interpolation and Boltzmann transport, 4 runs (24 atoms, 22 bands): from 5 s (85 irreducible k-points) to 11 s (1,171 irreducible k-points) on 4 vCPUs (AMD EPYC), summing to 28 s.", "BoltzTraP2, band interpolation and Boltzmann transport (24 atoms, 22 bands, 3,596 irreducible k-points): 45 s on 32 vCPUs (AMD EPYC).", "Together these used 12 vCPU-hours."]}}